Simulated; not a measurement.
{"film": "amorphous In–Zn oxide (In:Zn = 2:1)", "defect": "one added H", "series": "Added H atoms in amorphous In–Zn oxide (In:Zn = 2:1), from site to site", "method": "Plane-wave PAW DFT in our DFT code, at the one k-point (¼, ¼, ¼) and at the film's own fixed lattice. r²SCAN found the structures, with the middle of a smooth cutoff at 330 eV in the searches and then at 540 eV. HSE06, DD-PBE0 and HISS are single points at those structures, at 510 eV. DD-PBE0 has 1/ε∞ = 0.246 of exact exchange, by the film's calculated ε∞, and HISS is a double range-separated hybrid. An even number of electrons was relaxed without spin, and then tested for a lower magnetic state in r²SCAN, but in the hybrids only at saddles with a narrow gap. \"HSE06, relaxed\" is no single point, but has each structure converged again in HSE06. At each charge DFT relaxed starting structures about the site, and for a full shell that stayed there a learned potential proposed more. The lowest form at the site was taken, which needn't be the lowest in the cell. Where hops were searched, it then settled, step by step, into any lower minimum that it reaches with its electrons kept, either over less than 0.2 eV or, if that minimum is no hop away, by a way no higher than its lowest hop. Values are for the settled form unless they say otherwise. H was searched throughout one sphere, of radius 3.5 Å about an O, so its forms lie at different places. At +1 it's a hydroxyl. At −1 it was searched as H⁻ on metal, and separately as a hydroxyl beside two electrons that metals trap within 4.2 Å of the H, and a level takes the lower of those in each method unless it says otherwise. That second search mostly began by drawing two metals together as the O between them made way. It had no learned potential, hops or settling, so how fast its form arises is unknown, and charge 0 wasn't started from it. A formation energy has the Fermi level at the conduction edge, counts O from ½O₂ and H from ½H₂ at rest, and has Kumagai and Oba's correction for a charge's images. A level (q/q′) is the Fermi level at which those charges tie. Levels are counted from the same method's conduction edge in the perfect cell, with its atoms at rest, so a negative one is in the gap and a positive one in the band. That edge is at Γ, from a 2×2×2 mesh. Electrons that spread over more than a quarter of the atoms are the band's, and give no value. Atoms' shares and charges, lengths and harmonic wavenumbers are r²SCAN's. A free energy adds the ideal gas and three modes for each atom that comes or goes, and no other change in the film's vibrations or edges. To see whether the glass itself had relaxed, each full shell's form was undone, with any missing O put back in the best of up to 25 holes. A form one hop away wasn't, and may include such a gain. It's the end of one of the lowest few hops, and others may end lower. In, Ga and Zn count as bonded to O within 2.65, 2.35 and 2.5 Å, and to H within 2.45, 2.2 and 2.25. A bond to O is broken or made if it passes that by 0.15 Å on both sides. Coordinates are in Å from the O, the vacant site, the H or the middle of two H.", "film's_making": "The film is modelled by 8 cubic, periodic and stoichiometric cells of 168 atoms, with no surface and no hydrogen of their own. A learned potential cooled each from a melt, at 30 K/ps from 1,900 to 700 K, at no pressure. Most compositions were cooled more slowly, but those like this one then tend to crystallise. r²SCAN relaxed the cells to zero pressure, though a cube keeps a shear stress of about 1 GPa, and aged them: it put a vacancy (neutral, and +2) or a proton at each O, or a hydride beside each metal atom, relaxed, undid that and relaxed again, and kept any form that was over 0.04 eV lower with no O–O or metal–metal bond. A wider search can still find lower ones. A sputtered or ALD film isn't made so, and its structure may differ.", "known_errors": "At 34 sites r²SCAN's search was repeated with twice the effort and another seed. Of their 60 forms, 49 kept their energy within 0.05 eV. Seven came out lower, by up to 0.4 eV (about 30% of r²SCAN's gap), and four higher, by up to 0.75. Forms in five compositions were relaxed again in cells eight times as large, in r²SCAN at the lower cutoff and with no new search. Some bare vacancies then gave their electrons to the band, and fell by 0.4 to 1.5 eV (30% of r²SCAN's gap or more), so the small cell can hold forms that a film wouldn't. They were all three neutral ones whose filled level lay within 0.3 eV of the conduction edge, three of 13 from there to 0.7, and seven of nine at +1 within 0.6, but none of 13 deeper forms. With electrons kept at the defect, 39 levels moved by 0.05 eV (root mean square; 4% of that gap), and 81 formation energies by 0.06, but 20 others, in which more than five atoms move over 0.5 Å, by 0.18 (15%). At the same structures, 16 r²SCAN levels differed in VASP by 0.04 eV, and 40 formation energies by 0.07 (root mean squares; 3 and 5% of the gap). From each method's conduction edge, 29 levels lay on average 0.57 eV higher in r²SCAN than in the RPA with G₀W₀'s edge, and 0.40 higher in HSE06 (19 and 14% of G₀W₀'s gap). DD-PBE0's and HISS's differed from the RPA's by 2 and 5% of it (root mean squares), though their gaps are 17% wider. Those tests were made before the hydroxyl was searched at −1. With about twice the starts its energy stayed within 0.05 eV at 17 of 24 sites, fell at six, by up to 0.3 eV (about 25% of r²SCAN's gap), and rose at one, by 0.4. A site then also starts from the whole cell's other minima, which lowered about one in eight, by a median of 0.3 eV and up to 1.2. Others may be missed by as much. In cells eight times as large, 20 forms with two electrons trapped beside one H were relaxed again too. Five of the nine whose filled level lay over r²SCAN's conduction edge or within 0.3 eV of it gave them to the band, but none of 11 deeper ones. With their electrons kept, their levels moved by 0.05 eV (root mean square; 3% of r²SCAN's gap). With the hydroxyl, 13 r²SCAN levels differed in VASP by 0.02 eV (2% of the gap), and 11 lay on average 0.57 eV over the RPA's, HSE06's 0.36 over, DD-PBE0's 0.04 under and HISS's 0.06 over (19, 12, 1 and 2% of G₀W₀'s gap). The correction for images puts its whole charge at the H, which by a model of two point charges lowers its level by about 0.02 eV.", "lab_check": "We found no measured thermodynamic level or formation energy of this defect in an amorphous film, so those and their trends with composition are unchecked. r²SCAN and HSE06 make H a shallow donor in crystalline ZnO, In₂O₃ and β-Ga₂O₃, as H or muonium is observed to be, while DD-PBE0 and HISS put its (+1/−1) level 0.3 eV under β-Ga₂O₃'s conduction edge. In dense amorphous InGaZnO₄ each method makes the lowest H⁺ stabler than the lowest H⁻ up to the conduction edge, in all eight cells, and in HSE06 no neutral atom was stable at any of 58 sites, as measured carriers and muons imply. A hydroxyl beside two trapped electrons, which was searched after that check, is stabler than the cell's lowest H⁺ at the edge in one of them in DD-PBE0 and HISS, and in none in r²SCAN or HSE06. With no bar set, H⁻'s filled level there (at the 50 or so sites where it stood out from the valence band) was on average 27% shallower in HSE06 than a measured state that grows with H but may be OH's, and 3 to 6% deeper in HISS and DD-PBE0. Five of hydrogen's harmonic wavenumbers in crystalline ZnO and In₂O₃ were 5.3% from measured ones in r²SCAN (root mean square, with the stretches' anharmonicity taken out), which just misses our bar of 5%. HSE06's gap of amorphous InGaZnO₄ is 21% under measured ones, and DD-PBE0's and HISS's are 8 to 9% over.", "cell": {"atoms": "In48 Zn24 O96", "side_Å": 13.08, "film's_density_g/cm³": 6.48}, "site": "cell 8, site 105, an O that was chosen at random, apart from its cell's others", "cell's_gap_eV": {"r²SCAN": 0.83, "HSE06": 1.89, "DD-PBE0": 2.54, "HISS": 2.77, "HSE06, relaxed": 1.99}, "calculated_static_permittivity_in_the_correction": 14.2, "charges": [{"charge": "+1", "starting_structures": "56, of which 13 went to another place or bonding", "hydrogen_is": "a hydroxyl", "hydrogen": [{"nearest_O_Å": 0.978, "next_O_Å": 1.97, "between_those_O_Å": 2.82, "nearest_O's_metals": "Zn at 2.13 Å (5 O), In at 2.17 Å (6 O), In at 2.27 Å (6 O)", "Bader_charge_e": 0.6}], "from_the_chosen_site_Å": 3.22, "film's_change": {"furthest_move": "O by 0.39 Å", "bonds_broken": "1 Zn–O"}, "atoms_within_3.5_Å_xyz": "H 0.00 0.00 0.00; O -0.86 -0.25 -0.39; O 1.85 0.55 -0.41; O -0.56 1.91 1.33; Zn 1.12 2.13 0.39; In -0.05 -1.55 -1.94; Zn -2.16 1.22 0.44; In -2.11 -1.77 0.74; O 1.69 -2.16 -0.83; Zn 2.94 -0.76 0.42; O -0.38 -2.31 2.03; O -0.89 -3.01 -0.42; In 1.94 1.07 -2.42; O -3.02 -0.12 1.68", "H's_wavenumbers_cm⁻¹": [3501, 944, 726], "formation_energy_eV": {"r²SCAN": -1.56, "HSE06": -1.4, "DD-PBE0": -1.12, "HISS": -1.05, "HSE06, relaxed": -1.36}, "of_which_the_images'_correction_in_r²SCAN_eV": 0.1, "to_add_for_a_free_energy_eV": {"for its H, against 0.05 bar of H₂": {"100 °C": 0.44}}}, {"charge": "0", "searched_without": "any start from the hydroxyl beside trapped electrons, which with one electron may be a form too, and the lowest", "starting_structures": "2, of which 2 gave electrons to the conduction band", "no_form": "r²SCAN found none here, and the hybrids weren't tried."}, {"charge": "−1", "searched_as": "H⁻ on metal", "starting_structures": "43, of which 6 went to another place or bonding and 24 gave electrons to the conduction band", "hydrogen_is": "H on metal", "hydrogen": [{"nearest_O_Å": 2.425, "its_metals": "In at 1.83 Å (5 O), In at 2.08 Å (5 O), In at 2.37 Å (6 O)", "Bader_charge_e": -0.44}], "from_the_chosen_site_Å": 3.39, "film's_change": {"furthest_move": "O by 0.96 Å", "move_over_0.5_Å": "1 O", "bonds_broken": "1 In–O", "bonds_made": "1 Zn–O"}, "atoms_within_3.5_Å_xyz": "H 0.00 0.00 0.00; In 0.39 -0.02 -1.79; In 0.10 1.97 0.66; In -2.23 0.00 0.79; O -1.68 -1.69 -0.46; O 1.64 1.68 -0.74; O -0.67 0.54 2.36; O -1.77 1.87 -0.09; O 1.37 -1.90 -1.14; Zn 1.53 -2.44 0.71; O 2.16 -1.02 1.84; Zn 1.31 0.44 2.78; O -1.57 0.46 -2.63", "H's_wavenumbers_cm⁻¹": [1396, 1035, 759], "highest_filled_Kohn–Sham_level_with_over_8%_on_H,_where_near_or_over_the_valence_edge_eV": {"r²SCAN": -0.38, "HSE06": -1.18, "DD-PBE0": -1.83, "HISS": -1.92, "HSE06, relaxed": -1.23}, "formation_energy_eV": {"r²SCAN": 2.31, "HSE06": 2.19, "DD-PBE0": 1.9, "HISS": 1.88, "HSE06, relaxed": 2.13}, "of_which_the_images'_correction_in_r²SCAN_eV": 0.1, "a_lower_form_one_hop_away": {"hop": "H moves among the metals", "barrier_in_r²SCAN_eV": 0.22, "formation_energy_eV": {"r²SCAN": 1.21, "HSE06": 1.34, "DD-PBE0": 1.03, "HISS": 1.17, "HSE06, relaxed": 1.28}}, "to_add_for_a_free_energy_eV": {"for its H, against 0.05 bar of H₂": {"100 °C": 0.31, "250 °C": 0.44}}}, {"charge": "−1", "searched_as": "a hydroxyl beside two trapped electrons", "starting_structures": "91, of which 78 gave electrons to the conduction band and 4 went to another place or bonding", "hydrogen_is": "a hydroxyl", "hydrogen": [{"nearest_O_Å": 0.979, "next_O_Å": 1.96, "between_those_O_Å": 2.81, "nearest_O's_metals": "Zn at 2.12 Å (4 O), In at 2.17 Å (6 O), In at 2.30 Å (6 O)", "Bader_charge_e": 0.6}], "trapped_electrons": {"of_the_highest_filled_level": "In with 4 O has 23% (and gains 0.71 e), Zn with 3 O has 13% (and gains 0.25 e)", "closest_of_those_metals": "In–Zn at 2.82 Å, against 3.66 in the perfect film"}, "from_the_chosen_site_Å": 3.23, "film's_change": {"furthest_move": "O by 1.43 Å", "move_over_0.5_Å": "3 O and 1 Zn", "bonds_broken": "3 In–O and 2 Zn–O", "bonds_made": "2 In–O"}, "atoms_within_3.5_Å_xyz": "H 0.00 0.00 0.00; O -0.85 -0.22 -0.43; O 1.84 0.58 -0.33; O -0.60 1.91 1.34; Zn 1.08 2.16 0.44; In -0.09 -1.57 -1.93; Zn -2.17 1.23 0.39; O 1.65 -2.13 -0.77; In -2.17 -1.75 0.66; O -0.40 -2.29 1.95; Zn 2.93 -0.77 0.46; In 1.84 1.09 -2.34; O -1.03 -3.01 -0.54; O 1.14 2.98 -1.37; O -3.09 -0.11 1.60", "H's_wavenumbers_cm⁻¹": [3478, 976, 760], "trapped_electrons'_Kohn–Sham_level_eV": {"r²SCAN": 0.07, "HSE06": -0.33, "DD-PBE0": -0.93, "HISS": -0.66, "HSE06, relaxed": -0.62}, "formation_energy_eV": {"r²SCAN": 0.54, "HSE06": 0.43, "DD-PBE0": 0.15, "HISS": 0.29, "HSE06, relaxed": 0.37}, "of_which_the_images'_correction_in_r²SCAN_eV": -0.02, "to_add_for_a_free_energy_eV": {"for its H, against 0.05 bar of H₂": {"100 °C": 0.44}}, "relaxed_at_+1,_in_r²SCAN_at_the_lower_cutoff": {"over_the_form_given_at_+1_eV": 0.0, "film's_furthest_atom_from_its_first_place_Å": 0.39}}], "level_(+1/−1)_from_the_conduction_edge_eV": {"r²SCAN": 1.05, "HSE06": 0.91, "DD-PBE0": 0.63, "HISS": 0.67, "HSE06, relaxed": 0.86}, "that_level_with_each_form_at_−1_eV": {"searched as H⁻ on metal": {"r²SCAN": 1.94, "HSE06": 1.79, "DD-PBE0": 1.51, "HISS": 1.46, "HSE06, relaxed": 1.75}, "searched as a hydroxyl beside two trapped electrons": {"r²SCAN": 1.05, "HSE06": 0.91, "DD-PBE0": 0.63, "HISS": 0.67, "HSE06, relaxed": 0.86}}, "that_level_with_the_lower_forms_one_hop_away_eV": {"r²SCAN": 1.05, "HSE06": 0.91, "DD-PBE0": 0.63, "HISS": 0.67, "HSE06, relaxed": 0.86}, "stable_charge_at_the_conduction_edge,_before_any_hop": {"r²SCAN": "+1", "HSE06": "+1", "DD-PBE0": "+1", "HISS": "+1", "HSE06, relaxed": "+1"}, "those_methods_agree_on_it": true, "notes": ["In the second form at −1, in r²SCAN, the highest filled level lies over the conduction edge or within 0.3 eV of it, so in a larger cell the band may take its electrons."], "note_on_the_runs": "A run of rough relaxations has up to four, with the time of all and the steps of the longest.", "run_times": ["rough r²SCAN relaxations of a search, in our DFT code, 49 runs (168 to 169 atoms): 63 to 2,101 s each on 4 vCPUs (AMD EPYC, Intel Xeon).", "relaxations with a learned potential, and not DFT, 2 runs (169 atoms): 5 to 6 s each on one shared H100.", "rough r²SCAN relaxations of a search, in our DFT code, 8 runs (168 to 169 atoms): 42 to 441 s each on 8 vCPUs (AMD EPYC).", "r²SCAN relaxation and single point, in our DFT code, 4 runs (168 to 169 atoms): 239 to 336 s each on 8 vCPUs (AMD EPYC, Intel Xeon).", "single points in HSE06, DD-PBE0, HISS, with the search for lower states, in our DFT code, 3 runs (169 atoms): 50 to 52 s each on one H100.", "HSE06 relaxation and single point, in our DFT code, 3 runs (168 to 169 atoms): 20 to 24 s each on one H200.", "r²SCAN force constants by finite differences, in our DFT code, 3 runs (169 atoms): 285 to 523 s each on 8 vCPUs (AMD EPYC).", "the molecule H₂ in each method, in our DFT code (2 atoms): 141 s on 8 vCPUs (AMD EPYC).", "HSE06 relaxation and single point, in our DFT code (169 atoms): 23 s on one H100.", "single points in HSE06, DD-PBE0, HISS, with the search for lower states, in our DFT code (168 atoms): 52 s on one H200.", "single points in r²SCAN, HSE06, DD-PBE0, HISS, with the search for lower states, in our DFT code (168 atoms): 125 s on one H200.", "single points in HSE06, with the search for lower states, in our DFT code (168 atoms): 38 s on one H200."]}